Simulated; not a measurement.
{"formula": "LaRhPN", "space_group": "P4/nmm", "property": "orbital make-up of the electronic states", "method": {"name": "r²SCAN, with Löwdin's projections of the states", "program": "our DFT code", "known_error": "In our tests on 61 crystals, our DFT code and VASP agreed within 0.05 eV on a centre and 1 point on a share nine times in ten, but another choice of orbitals often changes a share by 10 to 60% of itself, and typically moves a centre by 0.1 eV, or by 0.3 for an early metal's d and 0.7 for a metal's p."}, "notes": ["Our DFT code projects the states on free atoms' orbitals, made orthogonal by Löwdin's method, and our own script averages over energy, so counts and shares are approximate.", "A shell's centre is the mean energy of the middle 80% of its filled states, over all its element's atoms, and its marks are the means around their 10% and 90% points. Its count includes its share of the bonds, so a formally empty shell has one too.", "What a shell has below the lowest energy that is counted, as in the 2s bands of N, O and F, is left out, so its count can be short.", "Energies are from the Fermi level, and states are counted down to −12 eV. A shell may have gaps between its marks, so its centre is a mean and needn't be a level. Weight in a distant band can pull a mark far out, and the centre too.", "Densities of states are of both spins, and are converged to about 5%, except beside narrow peaks and in dips. Those at the Fermi level are averaged over about 0.1 eV, so beside a steep edge they take in its tail.", "The rest of the states lies in shells that aren't named, such as most elements' outer s, or in no orbital, as between the atoms. Most metals' empty p shells aren't projected on, so their neighbours' counts and shares take in part of that weight.", "The d shell of La is wide enough to take in part of the neighbours' states, so its weight in the filled states and at the Fermi level can be too high.", "The f shell of La is empty in the free atom, so its count is mixed in from other states, and its weight in the filled states and at the Fermi level depends much on the projection."], "values": {"filled_shells": {"La 5d": {"electrons_per_atom": 1.8, "centre_eV": -3.64, "lower_mark_eV": -7.4, "upper_mark_eV": -0.5}, "La 4f": {"electrons_per_atom": 0.2, "centre_eV": -2.7, "lower_mark_eV": -6.5, "upper_mark_eV": -0.3}, "Rh 4d": {"electrons_per_atom": 8.3, "centre_eV": -3.93, "lower_mark_eV": -6.8, "upper_mark_eV": -1.8}, "P 3p": {"electrons_per_atom": 2.9, "centre_eV": -5.96, "lower_mark_eV": -8.5, "upper_mark_eV": -2.1}, "N 2p": {"electrons_per_atom": 4.0, "centre_eV": -4.65, "lower_mark_eV": -6.7, "upper_mark_eV": -2.7}}, "states_at_the_fermi_level_per_eV_per_atom": 0.42, "mean_states_per_eV_per_atom_in_ranges_from_the_fermi_level": {"−1.5 to 0 eV": 0.3, "−0.3 to 0 eV": 0.3, "0 to 0.3 eV": 0.46, "0 to 1.5 eV": 0.4}, "shares_at_the_fermi_level_percent": {"Rh 4d": 47, "La 5d": 27, "P 3p": 11, "La 4f": 6, "N 2p": 4, "the rest": 5}, "states_at_the_fermi_level_per_eV_per_atom_of_its_element": {"La 5d": 0.46, "La 4f": 0.1, "Rh 4d": 0.79, "P 3p": 0.19, "N 2p": 0.068}}, "structure": {"origin_choice": 2, "cell": {"a": 3.92, "c": 8.229}, "sites": [["La", "2c", 0.25, 0.25, 0.3369], ["Rh", "2a", 0.75, 0.25, 0], ["P", "2c", 0.25, 0.25, 0.8417], ["N", "2c", 0.25, 0.25, 0.6369]], "relaxed_in": "r²SCAN", "starting_structure": "a calculated one from the Alexandria database"}, "ground_state": {"method": "r²SCAN", "program": "our DFT code", "energy_above_hull_meV_per_atom": 0, "magnetic_order": "none"}, "notes_on_the_results": {"notes": ["Within 1.5 eV of the Fermi level the density of states, per eV and atom and averaged over about 0.1 eV, is highest (0.57) at +0.50 eV. It stays above half of that from −0.13 to +0.88 eV. Within 1.5 eV of the Fermi level it is lowest (0.22) at −0.70 eV."]}, "run_times": {"this_property": ["Our DFT code, r²SCAN single point with density of states (8 atoms, 405 k-points, 2,312-point k-mesh for the density of states): 12 s on 16 vCPUs (AMD EPYC)."]}}